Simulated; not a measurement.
{"formula": "KMo6S8", "space_group": "R-3", "property": "plasma frequency and Fermi velocity", "method": {"name": "r²SCAN", "program": "The DFT code and BoltzTraP2 26.3.1", "known_error": "In our tests on 28 metals, its plasma frequencies missed the measured ones by 13% in the median and were mostly too high, most of all in the magnets Fe and FeSn, at 1.7 and 2.6 times the measured."}, "notes": ["BoltzTraP2 interpolated the bands from 926 irreducible k-points. The sums over the Fermi surface are at 300 K, without spin–orbit coupling. The plasma frequency is Drude's, unscreened. All electrons are taken to have one mean free path λ, which isn't calculated. Correlations that make electrons heavier are left out.", "These are the figures of the magnetic order that is given, and can change much with that order."], "caution": "The crystal's structure or ground state is in some doubt; see the notes after the results.", "structure": {"cell": {"a": 9.356, "c": 11.699}, "sites": [["K", "3a", 0, 0, 0], ["Mo", "18f", 0.009, 0.1679, 0.4042], ["S", "6c", 0, 0, 0.2478], ["S", "18f", 0.0203, 0.3141, 0.5832]], "relaxed_in": "r²SCAN", "starting_structure": "a calculated one from the Materials Project"}, "values": {"plasma_frequency_eV": 1.41, "rms_fermi_velocity_1e5_m_per_s": 1.68, "resistivity_times_mean_free_path_1e-16_ohm_m2": 45.6, "lowest_plasma_frequency_eV": 1.38, "highest_plasma_frequency_eV": 1.42, "resistivity_times_mean_free_path_along_best_axis_1e-16_ohm_m2": 45.1, "resistivity_times_mean_free_path_along_worst_axis_1e-16_ohm_m2": 46.6, "spin_polarisation_of_current_percent": 8}, "ground_state": {"method": "r²SCAN", "program": "dft", "energy_above_hull_meV_per_atom": 29, "magnetic_order": "ferromagnetic", "kind_of_order_is_decided_in_this_method": false}, "notes_on_the_results": {"notes": ["The plasma frequency is 1.42 eV in the ab plane and 1.38 along c, with a root mean square of 1.41.", "The resistivity times λ is 45.1 × 10⁻¹⁶ Ω m² in the ab plane and 46.6 along c, with a harmonic mean of 45.6.", "The mean plasma frequency is 1.03 eV for the majority spin and 0.95 eV for the minority spin, which add in squares. In these sums the two spins have 0.39 and 0.14 states per eV and atom, with root-mean-square velocities of 1.44 and 2.20 × 10⁵ m/s. With one relaxation time, the current's spin polarisation is 8%, in favour of the majority spin.", "The remaining notes are on the crystal's structure and ground state.", "The magnetic order is undecided, since a rougher run with opposed spins, which are slight within the atomic spheres, ended near or below parallel spins and wasn't followed up. DFT often gives a metal weak moments that the real one lacks, so this one's may not be real."]}, "run_times": {"this_property": ["r²SCAN single point with band energies, 8 runs (15 atoms, 324 k-points, spin-polarised): from 21 s (bands at 46 k-points) to 75 s (bands at 463 k-points) on 16 vCPUs (AMD EPYC), summing to 7.2 min.", "BoltzTraP2, band interpolation and Boltzmann transport, 4 runs (15 atoms, 10 bands): from 3 s (46 irreducible k-points) to 7 s (926 irreducible k-points) on 4 vCPUs, summing to 17 s.", "Together these used 1.9 vCPU-hours."]}}